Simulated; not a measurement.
{"fragment": "SiHCl2", "formula": "SiHCl2", "covered_by": "CH2CHCH2*, 4 in the cell, or 3.4 a nm²", "face": "CoSi(100)", "about": "Part of a network of reactions for the thermal atomic layer deposition of CoSi on itself. The slab was cut from the crystal at rev-vdW-DF2's lattice (a = 4.419 Å), and is 7.5 Å thick, with its lowest 50% of atoms held and Co and Si outermost. In rev-vdW-DF2 it had the lowest surface energy, by only 1 to 3%, of 29 endings of 6 low-index faces that aren't polar, each in its smallest cell, at chemical potentials midway between those of the film's equilibria with its two neighbouring solids. In rev-vdW-DF2's tests of this slab with Cl, CO and an adatom, a finer k-mesh than the energies' moved an energy of adsorption by up to 0.008 eV (0.5%), a wider cell (where the site was the same) by 0.005 eV (0.3%), and more held layers by 0.01 eV (0.7%), where the percentages are of those energies' mean size. The clean slab has no moment in rev-vdW-DF2, but r²SCAN+rVV10 has a magnetic state that is 20 meV an atom lower, which isn't used.", "method": "Plane-wave PAW DFT in our DFT code. rev-vdW-DF2 made the structures and vibrations, from starts that learned potentials proposed, and r²SCAN+rVV10, optB88-vdW and RPBE are single points on those structures. optB88-vdW is close kin to rev-vdW-DF2, so their agreement shows little. RPBE has no dispersion, so it binds large fragments too weakly, to the slab and to each other. A star marks what is adsorbed. Energies are electronic, with no zero-point energy unless they say so. PET-MAD ran with D3 dispersion. The slab is Co48Si48, with its lowest 48 atoms held, in a cell of 1.17 nm² by 25 Å, with a dipole correction. Its k-mesh is 2×2 shifted for structures and 3×3 for energies, which are extrapolated from a Gaussian smearing of 0.2 eV. Each energy had a search for lower electronic states. rev-vdW-DF2's also tested for a magnet, and the other methods have spin only where it found one. In a bond or a structure the slab's atoms are marked (s) and the layer's (l), and z is from the slab's highest atom under the layer alone. Atoms count as bonded within 1.22 times the sum of their covalent radii plus 0.1 Å, and hollows of different stacking aren't told apart. Wavenumbers are with the slab held still, so by the reduced mass the stretch of a bond to one of its atoms is too low, by up to about half where that atom is much the lighter. The layer is held still too, so the stretch of a heavy atom's bond to one of its light atoms can be several times too low. The layer's copies are spectators, and whatever the equation names is added to them. Every structure has that same count, which stay whole on the slab but are arranged anew, and its energy is taken against the layer alone, as its own search arranged it, which needn't be the lowest way. What is added can squeeze the spectators into the rest of a small cell, which can cost more than on a wide face at this coverage. Only a metal atom that is added, bare or in a complex, may bond to spectators, and not if one of its ligands is their like. Any other bond to one counts as another species, and so as another step. Whether such a layer would form, or last at a process's temperature, isn't tested here.", "the_layer_alone_in_rev-vdW-DF2": {"copies_by_their_bonds": {"C to 1 Co (×2); C to 1 Si": 4}}, "known_errors": ["Against 9 binding energies of H, O and small molecules on Ru, Rh and Ir, derived from measurements, the mean absolute error was 0.33 eV (29% of the mean size) in rev-vdW-DF2, 0.49 (43%) in r²SCAN+rVV10, 0.33 (29%) in optB88-vdW and 0.29 (25%) in RPBE. In rev-vdW-DF2, all of them were too strong. RPBE's error is mostly that of NH₃ and two alkanes, which it binds too weakly or not at all. In rev-vdW-DF2, 7 differences between them of over 0.2 eV (0.61 on average) were 25% off, and 100% had the right sign. So rev-vdW-DF2 missed our pass mark (0.2 eV and 25%, with differences under 50% off and 85% right in sign). Trends between faces are barely tested. No measured case had a halogen, a precursor or a large ligand, or was on Mo or a compound.", "That check is of clean faces. Among spectators only two values were checked, water's binding among O on Ru and CO's barrier to burning among O on Rh (with 0.44 of a layer, against the measured 0.5), and the mean absolute error was 0.18 eV (20% of the mean size) in rev-vdW-DF2, 0.33 (37%) in r²SCAN+rVV10, 0.18 (21%) in optB88-vdW and 0.27 (30%) in RPBE. These are too few for a pass.", "A lower arrangement may exist. A fragment that is no step's reactant has seldom had such a start.", "Of 161 random states and tops on covered faces, a search twice as long from another seed found one lower by over 0.1 eV for 29 (18%), by 1.12 eV at most, and only a higher one for 25. It found one for 1 of the 2 that had none.", "In 14 random cases with no spin in the narrower cells, VASP's r²SCAN+rVV10 gave the saddles' heights over their two ends within 0.008 eV of this program's on average (1.0% of their mean size), and 0.04 eV at worst."], "search": "The learned potential PET-MAD relaxed 68 starts, and then 32 changes to the lowest. Some were set aside, as it broke up (5 starts); it bonded to a spectator (1 start). Another learned potential relaxed the lowest again. DFT relaxed 4 of the proposed structures.", "reaction": "2 HCl(g) + SiH4(g) → SiHCl2* + 2.5 H2(g)", "its_energy_eV": {"covered": {"rev-vdW-DF2": -2.54, "r²SCAN+rVV10": -2.9, "optB88-vdW": -2.46, "RPBE": -0.61, "range": "2.29 eV, 108% of their mean size (0.44 eV without RPBE)", "signs": "agree"}, "clean": {"rev-vdW-DF2": -3.11, "r²SCAN+rVV10": -3.41, "optB88-vdW": -2.99, "RPBE": -2.01}}, "rise_from_the_clean_face_eV": {"rev-vdW-DF2": 0.57, "r²SCAN+rVV10": 0.51, "optB88-vdW": 0.53, "RPBE": 1.4, "range": "0.89 eV, 118% of their mean size (0.06 eV without RPBE)", "signs": "agree"}, "in_rev-vdW-DF2": {"bonded": "Cl to 1 Co (×2); Si to 3 Co and 1 Si", "bonded_on_the_clean_face": "Si to 2 Co and 3 Si; H to 1 Co; Cl to 1 Co", "bonds_to_the_slab_Å": {"Cl1–Co(s)": [2.43], "Si2–Co(s)": [2.21, 2.57, 2.75], "Si2–Si(s)": [2.61], "Cl4–Co(s)": [2.46]}, "own_bonds_Å": {"Cl1–Si2": 2.21, "Si2–H3": 1.5, "Si2–Cl4": 2.21}, "bader_charge_e": -0.23, "bader_charges_e": {"Cl1": -0.67, "Si2": 1.75, "H3": -0.62, "Cl4": -0.68}, "work_function_eV": {"the_layer_alone": 4.07, "with_it": 4.34}, "wavenumbers_cm-1": "85 100 102 138 162 186 288 365 387 771 828 2043", "to_the_nearest_spectators_Å": ["Cl1–H(l) 2.47", "Si2–H(l) 2.71", "Si2–H(l) 2.71"], "structure_Å": "Cl1 0.00 0.00 2.24; Si2 1.87 -0.41 1.15; H3 2.71 0.49 2.03; Cl4 2.42 -2.27 2.21; Co(s) -0.24 0.23 -0.16; Co(s) 2.18 -0.20 -1.03; Si(s) 0.47 -1.95 -0.42; Co(s) 2.65 -2.66 -0.21; H(l) -1.76 1.73 2.32; H(l) 4.45 -0.47 2.00; H(l) 1.58 2.16 1.96"}, "run_times": ["a search for a fragment's layers with the learned potential PET-MAD (176 atoms): 5,891 s on 16 vCPUs (AMD EPYC).", "anneals by molecular dynamics, and relaxations with a learned potential, and not DFT (128 atoms): 136 s on one shared H100.", "relaxations with a learned potential, and not DFT, 2 runs (128 to 132 atoms): 1 to 2 s each on one shared H100.", "rev-vdW-DF2 relaxation of a slab in our DFT code, 9 runs (128 to 132 atoms): 134 to 595 s each on 16 vCPUs (AMD EPYC, Intel Xeon).", "rev-vdW-DF2 single point on a slab in our DFT code, with a search for lower electronic states, 5 runs (128 to 132 atoms): 40 to 891 s each on 16 vCPUs (AMD EPYC, Intel Xeon).", "a search for a fragment's poses with the learned potential PET-MAD (100 atoms): 663 s on 16 vCPUs (AMD EPYC).", "a search for a fragment's poses among spectators with the learned potential PET-MAD (132 atoms): 1,108 s on 16 vCPUs (Intel Xeon).", "r²SCAN+rVV10 single point on a slab in our DFT code, with a search for lower electronic states, 2 runs (128 to 132 atoms): 157 to 271 s each on 16 vCPUs (AMD EPYC, Intel Xeon).", "optB88-vdW single point on a slab in our DFT code, with a search for lower electronic states, 2 runs (128 to 132 atoms): 66 to 144 s each on 16 vCPUs (AMD EPYC, Intel Xeon).", "RPBE single point on a slab in our DFT code, with a search for lower electronic states, 2 runs (128 to 132 atoms): 55 to 59 s each on 16 vCPUs (AMD EPYC, Intel Xeon).", "rev-vdW-DF2 force constants of an adsorbate by finite differences in our DFT code (132 atoms): 442 s on 16 vCPUs (AMD EPYC)."]}